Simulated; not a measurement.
{"formula": "Cr7C3", "space_group": "Pnma", "property": "relaxed structure and ground state", "method": {"name": "PBE", "program": "VASP 6.6.1", "in_general": "The crystal is relaxed with density functional theory in VASP, a plane-wave PAW code, using PBE, a GGA functional, with spin. DFT starts from a learned potential's guess (PET-MAD or PET-OMat) where that lies near the starting structure, and from the starting structure too where the guess goes far. A few collinear magnetic orders are tried wherever a moment survives, and the relaxation keeps the starting symmetry unless such an order lowers it. All this is at 0 K, for perfectly ordered crystals, without zero-point energy, spin–orbit coupling, a Hubbard U or long-range dispersion forces. VASP gives the energies, forces and stresses, and our own optimiser moves the atoms and the cell, with the stress corrected for the finite cutoff."}, "values": {"volume_Å3_per_atom": 9.38, "density_g_per_cm3": 7.08, "formation_energy_eV_per_atom": -0.106, "band_gap_eV": 0.0, "magnetic_order": "none"}, "structure": {"cell": {"a": 4.505, "b": 6.898, "c": 12.075}, "sites": [["Cr", "4c", 0.0579, 0.25, 0.1265], ["Cr", "4c", 0.2308, 0.25, 0.7063], ["Cr", "4c", 0.2467, 0.25, 0.9176], ["Cr", "8d", 0.0654, 0.066, 0.3129], ["Cr", "8d", 0.2477, 0.0665, 0.5245], ["C", "4c", 0.4649, 0.25, 0.0612], ["C", "8d", 0.0258, 0.0348, 0.841]], "relaxed_in": "PBE", "starting_structure": "a measured one from the Crystallography Open Database", "before_relaxation": {"space_group": "Pnma", "cell": {"a": 4.526, "b": 7.01, "c": 12.142}, "sites": [["Cr", "4c", 0.057, 0.25, 0.126], ["Cr", "4c", 0.25, 0.25, 0.706], ["Cr", "4c", 0.261, 0.25, 0.916], ["Cr", "8d", 0.056, 0.064, 0.311], ["Cr", "8d", 0.25, 0.065, 0.521], ["C", "4c", 0.459, 0.25, 0.062], ["C", "8d", 0.028, 0.029, 0.842]]}}, "measured": ["Measured at an unlisted temperature: a = 4.526 Å, b = 7.010 Å and c = 12.142 Å (Annales de Chimie (Paris) 5, 461, 1970; COD 1009019). The relaxed volume is 2.6% smaller. In the measured cell, the relaxed fractional coordinates put every atom within 0.09 Å of its measured place."], "notes_on_the_results": {"notes": ["Relaxed Cr₇C₃: space group Pnma, 40 atoms in the primitive cell, 9.38 Å³ per atom, 7.08 g/cm³", "Neighbours: Cr1 and Cr4 have 3 C at 2.00 to 2.04 Å and 11 Cr at 2.54 to 2.72 Å. Cr2 has 4 C (2 at 2.07 and 2 at 2.39 Å, the nearest two 91° apart) and 11 Cr at 2.49 to 2.76 Å. Cr3 has 3 C (1 at 1.99 and 2 at 2.01 Å) and 12 Cr at 2.54 to 2.76 Å. Cr5 has 4 C (2 at 2.06 to 2.07 and 2 at 2.42 to 2.54 Å, the nearest two 146° apart) and 11 Cr at 2.48 to 2.68 Å. C1 and C2 have 8 Cr (6 at 1.99 to 2.07 and 2 at 2.39 to 2.54 Å).", "Formation energy: −0.106 eV per atom, from antiferromagnetic bcc Cr (space group Im-3m) and graphite (space group P6_3/mmc).", "Magnetism: no moments. No lower state came from starting with parallel or opposed spins.", "Band gap (PBE): none, so it is a metal. The density of states at the Fermi level, averaged over about 0.1 eV, is 0.82 per eV per atom."]}, "run_times": {"this_calculation": ["The learned potential PET-OMat, first guess at the structure, which DFT may not use (40 atoms): 16 s on 4 vCPUs (AMD EPYC).", "VASP, PBE single point, 15 runs: from 4.4 min (40 atoms, 12 k-points, spin-polarised, light settings) to 2.3 h (80 atoms, 40 k-points, spin-polarised, light settings) on 32 vCPUs, summing to 6.0 h.", "The learned potential PET-OMat, finite-difference Hessian to precondition DFT's relaxation, 3 runs (40 atoms): 11 to 18 s each on 4 vCPUs, summing to 44 s.", "VASP, PBE relaxation, 3 runs (40 atoms, 60 k-points): from 47 min (10 steps) to 3.3 h (spin-polarised, 9 steps) on 32 vCPUs, summing to 7.1 h.", "VASP, PBE single point with band energies (40 atoms, 120 k-points, bands at 90 k-points): 65 min on 32 vCPUs (AMD EPYC).", "Together these used 455 vCPU-hours."]}}